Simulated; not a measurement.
{"formula": "PbBiBr5", "space_group": "P2_1/m", "property": "electric field gradients and quadrupole couplings", "method": {"name": "r²SCAN+rVV10", "program": "dft", "known_error": "In our tests on 74 crystals, 83 quadrupole couplings of various elements lay typically 10% from the measured ones, and within 25% four times in five, though small ones can be far off."}, "notes": ["The gradients are for atoms at rest. Vzz is the tensor's principal value of largest size. A coupling is the size of eQVzz/h, for the isotope's tabulated quadrupole moment Q (Stone, IAEA, INDC(NDS)-0833, 2021, and for Bi arXiv:2503.19488). A site's number counts its element's sites in the structure's order. The gradients are calculated with harder PAW data than usual, which can change the gradients at elements other than Bi by about a tenth.", "Spin–orbit coupling is left out, which can move the gradients at and beside Pb and Bi. In our tests it moved some heavy elements' by next to nothing, and Bi's in Bi₂Se₃ by over half.", "The remaining notes are on the crystal's structure and ground state.", "Without spin–orbit coupling, the gap in r²SCAN+rVV10 of a compound of Pb, Bi or Po can be far wider than the real one, as it is in PbTe and Bi₂Te₃.", "With spin–orbit coupling a gap in r²SCAN+rVV10 is usually too narrow, so it needn't be nearer the real one than the gap without."], "structure": {"cell": {"a": 7.855, "b": 4.276, "c": 13.462, "beta": 89.2}, "sites": [["Pb", "2e", 0.0672, 0.25, 0.1458], ["Bi", "2e", 0.5835, 0.25, 0.6534], ["Br", "2e", 0.168, 0.25, 0.9302], ["Br", "2e", 0.3054, 0.25, 0.4874], ["Br", "2e", 0.6471, 0.25, 0.2853], ["Br", "2e", 0.638, 0.25, 0.8666], ["Br", "2e", 0.9477, 0.25, 0.6722]], "relaxed_in": "r²SCAN+rVV10", "starting_structure": "a calculated one from the Alexandria database"}, "values": {"sites": {"Pb": {"Vzz_1e21_V_per_m2": 7.44, "asymmetry": 0.08}, "Bi": {"Vzz_1e21_V_per_m2": -8.01, "asymmetry": 0.65, "Vzz_axis": "at 14° to its shortest bond (to Br)", "isotope": "209Bi", "quadrupole_coupling_size_MHz": 81.7, "highest_NQR_line_MHz": 13.1}, "Br1": {"Vzz_1e21_V_per_m2": -5.48, "asymmetry": 0.68, "isotope": "79Br", "quadrupole_coupling_size_MHz": 40.9, "highest_NQR_line_MHz": 22.0}, "Br2": {"Vzz_1e21_V_per_m2": -14.0, "asymmetry": 0.27, "isotope": "79Br", "quadrupole_coupling_size_MHz": 104, "highest_NQR_line_MHz": 52.7}, "Br3": {"Vzz_1e21_V_per_m2": -28.2, "asymmetry": 0.06, "isotope": "79Br", "quadrupole_coupling_size_MHz": 211, "highest_NQR_line_MHz": 105}, "Br4": {"Vzz_1e21_V_per_m2": 15.9, "asymmetry": 0.36, "isotope": "79Br", "quadrupole_coupling_size_MHz": 119, "highest_NQR_line_MHz": 60.7}, "Br5": {"Vzz_1e21_V_per_m2": 19.4, "asymmetry": 0.32, "isotope": "79Br", "quadrupole_coupling_size_MHz": 144, "highest_NQR_line_MHz": 73.5}}}, "ground_state": {"method": "r²SCAN+rVV10", "program": "dft", "energy_above_hull_meV_per_atom": 37, "magnetic_order": "none"}, "notes_on_the_results": {"notes": ["By Löwdin's projections, Bi's p orbital along the axis of Vzz holds 0.68 electrons, and the two across it 0.67 each on average. These counts move charge from anions to cations, so they compare only between sites with like neighbours, and to about 0.03 electron. In our tests an imbalance of under 0.2 electron followed the gradient poorly."]}, "run_times": {"this_property": ["r²SCAN+rVV10 single point with electric field gradients (14 atoms, 100 k-points, 800 eV cutoff): 43 s on 16 vCPUs (Intel Xeon).", "r²SCAN+rVV10 single point (14 atoms, 100 k-points): 18 s on 16 vCPUs (Intel Xeon).", "Together these used 16 vCPU-minutes."]}}